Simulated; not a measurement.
{"formula": "Tl4Te2Se5", "space_group": "Cm", "property": "electric field gradients and quadrupole couplings", "method": {"name": "r²SCAN+rVV10", "program": "dft", "known_error": "In our tests on 74 crystals, 83 quadrupole couplings of various elements lay typically 10% from the measured ones, and within 25% four times in five, though small ones can be far off."}, "notes": ["The gradients are for atoms at rest. Vzz is the tensor's principal value of largest size. A site's number counts its element's sites in the structure's order.", "Spin–orbit coupling is left out, which can move the gradients at and beside Tl and Te. In our tests it moved some heavy elements' by next to nothing, and Bi's in Bi₂Se₃ by over half.", "We haven't compared a gradient at Tl1, Tl2, Tl3 and Tl4 with measurement, so the known error doesn't cover it.", "The remaining notes are on the crystal's structure and ground state.", "Without spin–orbit coupling, a narrow gap in r²SCAN+rVV10 of a compound of Sb, Te, Hg or Tl can be too wide as well as too narrow."], "caution": "Some of these results are doubtful; see the notes after them.", "values": {"sites": {"Tl1": {"Vzz_1e21_V_per_m2": 11.1, "asymmetry": 0.95}, "Tl2": {"Vzz_1e21_V_per_m2": 10.8, "asymmetry": 0.62}, "Tl3": {"Vzz_1e21_V_per_m2": -16.6, "asymmetry": 0.96}, "Tl4": {"Vzz_1e21_V_per_m2": 9.15, "asymmetry": 0.97}, "Te1": {"Vzz_1e21_V_per_m2": -80.6, "asymmetry": 0.36}, "Te2": {"Vzz_1e21_V_per_m2": -29.0, "asymmetry": 0.03}, "Se1": {"Vzz_1e21_V_per_m2": 48.6, "asymmetry": 0.21, "Vzz_axis": "towards a neighbouring Te"}, "Se2": {"Vzz_1e21_V_per_m2": 45.7, "asymmetry": 0.08, "Vzz_axis": "towards a neighbouring Te"}, "Se3": {"Vzz_1e21_V_per_m2": 41.7, "asymmetry": 0.18, "Vzz_axis": "towards a neighbouring Te"}}}, "structure": {"cell": {"a": 10.577, "b": 7.512, "c": 8.759, "beta": 97.24}, "sites": [["Tl", "2a", 0, 0, 0], ["Tl", "2a", 0.1558, 0, 0.6868], ["Tl", "2a", 0.5013, 0, 0.3925], ["Tl", "2a", 0.6729, 0, 0.7925], ["Te", "2a", 0.3924, 0, 1.0045], ["Te", "2a", 0.8545, 0, 0.4224], ["Se", "2a", 0.0735, 0, 0.3426], ["Se", "4b", 0.2658, 0.2627, 0.0859], ["Se", "4b", 0.3792, 0.2501, 0.6235]], "relaxed_in": "r²SCAN+rVV10", "starting_structure": "a calculated one from the Alexandria database"}, "ground_state": {"method": "r²SCAN+rVV10", "program": "dft", "energy_above_hull_meV_per_atom": 60, "magnetic_order": "none"}, "notes_on_the_results": {"notes": ["By Löwdin's projections, Se1's p orbital along the axis of Vzz holds 1.08 electrons, and the two across it 1.65 each on average; Se2's p orbital along the axis of Vzz holds 1.11 electrons, and the two across it 1.66 each on average; Se3's p orbital along the axis of Vzz holds 1.15 electrons, and the two across it 1.64 each on average. These counts move charge from anions to cations, so they compare only between sites with like neighbours, and to about 0.03 electron. In our tests such counts followed large changes of a gradient, but not always those of about 10%.", "Where the asymmetry is near 1, Vzz's sign and axis say little.", "The remaining notes are on the crystal's structure and ground state.", "The crystal's relaxation moved far from the starting structure."]}, "run_times": {"this_property": ["r²SCAN+rVV10 single point with electric field gradients (11 atoms, 128 k-points): 24 s on 16 vCPUs (Intel Xeon).", "r²SCAN+rVV10 single point (11 atoms, 128 k-points): 56 s on 16 vCPUs (Intel Xeon).", "Together these used 21 vCPU-minutes."]}}